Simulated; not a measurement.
{"formula": "RbCr(C2O4)2·2H2O", "space_group": "C2/m", "property": "electronic permittivity and Born charges", "method": {"name": "HSE06 perturbation theory, with the ions held, on the structure from r²SCAN+U (U = 1 eV on Cr), in its magnetic order", "program": "dft", "known_error": "In our tests of HSE06 on 15 magnetic insulators, beside four in which it gave no value or didn't finish, the electronic permittivity was typically 6% from the measured one, and no crystal's mean error was much over 10%, except in two compounds of Eu, whose values were 20 and 51% too high, but no tested crystal was molecular or hydrogen-bonded."}, "notes": ["The indices and the reflectance, at normal incidence, hold well below the gap and above the vibrations, and the polarisability is by Clausius and Mossotti's relation. A single permittivity is a mean over directions, and the single index and the reflectance follow from the mean electronic permittivity. The principal indices are listed lowest first, and the birefringence is their spread.", "Tensors have x along a and y in the plane of a and b, and a Born tensor is that of the atom at its site's listed position, with a row for each direction of the field. An element's sites are numbered in the structure's order.", "The structure's stability wasn't tested in HSE06.", "The remaining notes are on the crystal's structure and ground state.", "In our tests on oxides, the gap in r²SCAN with a U missed measured ones by 0.5 eV on average, and was about as often too wide as too narrow.", "r²SCAN+U can choose the wrong magnetic order, or give one to a crystal that really has none."], "caution": "The crystal's structure or ground state is in some doubt; see the notes after the results.", "values": {"electronic_permittivity": 2.33, "refractive_index": 1.53, "principal_refractive_indices": [1.395, 1.53, 1.641], "birefringence": 0.246, "reflectance_below_the_gap": 0.043, "electronic_polarisability_Å3_per_formula_unit": 17.9, "electronic_permittivity_tensor": [[2.07, 0, -0.28], [0, 2.34, 0], [-0.28, 0, 2.57]], "born_charges_e": [{"site": "Rb", "mean": 1.36, "tensor": [[1.2, 0, -0.2], [0, 1.25, 0], [-0.14, 0, 1.62]]}, {"site": "Cr", "mean": 2.77, "tensor": [[2.91, 0, -0.55], [0, 2.08, 0], [-0.35, 0, 3.32]]}, {"site": "H", "mean": 0.68, "tensor": [[0.46, -0.45, 0.1], [-0.41, 1.24, -0.36], [0.05, -0.31, 0.34]]}, {"site": "C", "mean": 1.5, "tensor": [[0.83, 0.04, -0.85], [-0.08, 1.13, 0.19], [-0.94, -0.09, 2.55]]}, {"site": "O1", "mean": -1.17, "tensor": [[-1.37, 0, -0.29], [0, -1.48, 0], [-0.21, 0, -0.67]]}, {"site": "O2", "mean": -1.46, "tensor": [[-0.86, 0.1, 0.63], [0.21, -1.4, -0.08], [0.64, 0.3, -2.12]]}, {"site": "O3", "mean": -1.17, "tensor": [[-0.78, 0.2, 0.44], [0.11, -1.07, -0.36], [0.47, -0.63, -1.67]]}]}, "structure": {"cell": {"a": 6.648, "b": 7.22, "c": 10.214, "beta": 91.55}, "sites": [["Rb", "2a", 0, 0, 0], ["Cr", "2d", 0, 0.5, 0.5], ["H", "8j", 0.1521, 0.1122, 0.4028], ["C", "8j", 0.129, 0.3922, 0.2541], ["O", "4i", 0.2107, 0, 0.4444], ["O", "8j", 0.064, 0.3204, 0.3622], ["O", "8j", 0.1883, 0.3047, 0.1612]], "relaxed_in": "r²SCAN+U (U = 1 eV on Cr)", "starting_structure": "a measured one from the Crystallography Open Database"}, "ground_state": {"method": "r²SCAN+U", "program": "dft", "energy_above_hull_meV_per_atom": 46, "magnetic_order": "ferromagnetic", "kind_of_order_is_decided_in_this_method": false}, "notes_on_the_results": {"notes": ["The remaining notes are on the crystal's structure and ground state.", "The magnetic order is undecided, since the lowest states are too close to rank with confidence.", "The gap depends on the order: in r²SCAN+U and on the same k-points, another state, with opposed spins and no net moment, has a gap that is 0.08 eV wider."]}, "run_times": {"this_property": ["HSE06 single point (20 atoms, 12 k-points, spin-polarised): 33 s on 16 vCPUs (Intel Xeon).", "HSE06 DFPT permittivity and Born charges with their ground state (20 atoms, 12 k-points, further k-points of its own for the field's response, spin-polarised): 2.1 min on 16 vCPUs (Intel Xeon).", "Together these used 42 vCPU-minutes."]}}